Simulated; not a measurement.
{"formula": "Ba6BiB3S12", "space_group": "P2_1/c", "property": "a calculation that gave no result", "of": "the band gap as a Kohn–Sham gap plus an explicit derivative discontinuity", "method": {"name": "the GLLB-SC potential, starting from the crystal as relaxed in r²SCAN+rVV10", "program": "GPAW 26.7.0", "in_general": "Kuisma and colleagues' potential (2010) models exact exchange, and jumps when an electron is added. It runs self-consistently on the ground state's structure, in any antiferromagnetic order, without spin–orbit coupling. Against measured gaps (Tran and Blaha's list, 2017), at measured cells, ours err by 0.35 eV without bias for 29 common s–p semiconductors. They average 0.8 eV too high for 19 wide-gap insulators, and 0.9 too low for four copper(I) compounds. GPAW gives the levels and the discontinuity, and our own scripts find the band edges. Any check in JDFTx uses pseudopotentials from an atomic solver of our own, since it can't read GPAW's files."}, "notes": ["Its times may leave out other runs that it had begun."], "structure": {"cell": {"a": 12.902, "b": 21.126, "c": 8.367, "beta": 101.57}, "sites": [["Ba", "4e", 0.0115, 0.158, 0.3689], ["Ba", "4e", 0.109, 0.6324, 0.6601], ["Ba", "4e", 0.2638, 0.0822, 0.0638], ["Ba", "4e", 0.2694, 0.0125, 0.5518], ["Ba", "4e", 0.3678, 0.638, 0.4065], ["Ba", "4e", 0.4849, 0.6665, 0.9723], ["Bi", "4e", 0.2604, 0.2451, 0.7392], ["B", "4e", 0.0573, 0.0061, 0.7694], ["B", "4e", 0.2365, 0.7203, 0.0293], ["B", "4e", 0.4711, 0.5316, 0.7339], ["S", "4e", 0.0783, 0.0185, 0.2401], ["S", "4e", 0.0931, 0.0853, 0.7101], ["S", "4e", 0.1104, 0.205, 0.0253], ["S", "4e", 0.1335, 0.7379, 0.3938], ["S", "4e", 0.1653, 0.5477, 0.3485], ["S", "4e", 0.2296, 0.6346, 0.0339], ["S", "4e", 0.2631, 0.1533, 0.4225], ["S", "4e", 0.3365, 0.5571, 0.732], ["S", "4e", 0.3462, 0.7401, 0.6617], ["S", "4e", 0.4093, 0.2061, 0.1149], ["S", "4e", 0.4342, 0.0886, 0.8154], ["S", "4e", 0.4943, 0.5493, 0.206]], "relaxed_in": "r²SCAN+rVV10", "starting_structure": "a measured one from the Crystallography Open Database"}, "notes_on_the_results": {"notes": ["It was stopped before it finished."]}, "run_times": {"this_calculation": ["GPAW, GLLB-SC ground state and band-edge search, unfinished (88 atoms, 6 k-points): 20 h on 32 vCPUs (AMD EPYC)."]}}